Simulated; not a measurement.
{"formula": "BaIr2Ga9", "space_group": "P6/mmm", "property": "orbital make-up of the electronic states", "method": {"name": "r²SCAN, with Löwdin's projections of the states", "program": "our DFT code", "known_error": "In our tests on 61 crystals, our DFT code and VASP agreed within 0.05 eV on a centre and 1 point on a share nine times in ten, but another choice of orbitals often changes a share by 10 to 60% of itself, and typically moves a centre by 0.1 eV, or by 0.3 for an early metal's d and 0.7 for a metal's p."}, "notes": ["Our DFT code projects the states on free atoms' orbitals, made orthogonal by Löwdin's method, and our own script averages over energy, so counts and shares are approximate.", "A shell's centre is the mean energy of the middle 80% of its filled states, over all its element's atoms, and its marks are the means around their 10% and 90% points. Its count includes its share of the bonds, so a formally empty shell has one too.", "Energies are from the Fermi level, and states are counted down to −12 eV, or −17 for Ba 5p, Ga 4s and Ga 4p. A shell may have gaps between its marks, so its centre is a mean and needn't be a level. Weight in a distant band can pull a mark far out, and the centre too.", "Densities of states are of both spins, and are converged to about 5%, except beside narrow peaks and in dips. Those at the Fermi level are averaged over about 0.1 eV, so beside a steep edge they take in its tail.", "The rest of the states lies in shells that aren't named, such as most elements' outer s, or in no orbital, as between the atoms. Most metals' empty p shells aren't projected on, so their neighbours' counts and shares take in part of that weight.", "The empty d shell of Ba is projected on for the shares, and not for the counts.", "The d shell of Ba is wide enough to take in part of the neighbours' states, so its weight at the Fermi level can be too high.", "These states are calculated without spin–orbit coupling, which would split Ba 5p and Ir 5d."], "structure": {"cell": {"a": 8.126, "c": 4.03}, "sites": [["Ba", "1a", 0, 0, 0], ["Ir", "2c", "1/3", "2/3", 0], ["Ga", "3f", 0.5, 0, 0], ["Ga", "6m", 0.2064, 0.4128, 0.5]], "relaxed_in": "r²SCAN", "starting_structure": "a calculated one from the Alexandria database"}, "values": {"filled_shells": {"Ba 5p": {"electrons_per_atom": 5.9, "centre_eV": -14.29, "lower_mark_eV": -14.5, "upper_mark_eV": -13.5}, "Ir 5d": {"electrons_per_atom": 8.0, "centre_eV": -3.88, "lower_mark_eV": -6.1, "upper_mark_eV": -1.7}, "Ga 4s": {"electrons_per_atom": 1.1, "centre_eV": -6.66, "lower_mark_eV": -10.1, "upper_mark_eV": -2.6}, "Ga 4p": {"electrons_per_atom": 2.1, "centre_eV": -3.94, "lower_mark_eV": -9.0, "upper_mark_eV": -0.9}}, "states_at_the_fermi_level_per_eV_per_atom": 0.15, "mean_states_per_eV_per_atom_in_ranges_from_the_fermi_level": {"−1.5 to 0 eV": 0.33, "−0.3 to 0 eV": 0.17, "0 to 0.3 eV": 0.13, "0 to 1.5 eV": 0.31}, "shares_at_the_fermi_level_percent": {"Ga 4p": 61, "Ir 5d": 15, "Ga 4s": 10, "Ba 5d": 10, "the rest": 4}, "states_at_the_fermi_level_per_eV_per_atom_of_its_element": {"Ba 5d": 0.17, "Ir 5d": 0.13, "Ga 4s": 0.02, "Ga 4p": 0.12}}, "ground_state": {"method": "r²SCAN", "program": "our DFT code", "energy_above_hull_meV_per_atom": 13, "magnetic_order": "none"}, "notes_on_the_results": {"notes": ["Within 1.5 eV of the Fermi level the density of states, per eV and atom and averaged over about 0.1 eV, is highest (0.61) at +1.25 eV. Within 1.5 eV of the Fermi level it is lowest (0.12) at +0.25 eV."]}, "run_times": {"this_property": ["Our DFT code, r²SCAN single point with density of states, 2 runs (12 atoms, 225 k-points, 1,600-point k-mesh for the density of states): 13 to 24 s each on 16 vCPUs (AMD EPYC).", "Of these, the runs added for the analysis of the shells (methods run: r²SCAN) used 6.4 vCPU-minutes.", "Of these, the runs added for the analysis of the Fermi level (methods run: r²SCAN) used 3.5 vCPU-minutes.", "A calculation may also rest on runs that weren't added for it."]}}